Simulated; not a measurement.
{"material": "amorphous Zr₄₀Y₂₇Hf₂₄Ti₉ oxide", "family": "amorphous high-κ oxides", "design": {"base": "Zr", "second": "Hf", "second_percent": 24, "third": "Ti", "third_percent": 9, "fourth": "Y", "fourth_percent": 27, "nitrogen": 0}, "nominal_atomic_percent": {"Hf": 8.38, "O": 65.1, "Ti": 3.14, "Y": 9.42, "Zr": 13.96}, "method": "The learned potential PET-MAD-S 1.6 cooled 6 melts of about 101 atoms (starting temperature 4200 to 4500 K) at 92 to 300 K/ps, with its pressure corrected to DFT's, to 45% of their starting temperature, and then to 300 K in a few ps. r²SCAN+rVV10 then relaxed each glass's atoms and volume at 0 K. Springs kept the hot anions from pairing. So fast a quench leaves more disorder than a real glass has, and the composition may really crystallise or unmix. VASP then calculated the cells in r²SCAN+rVV10 at one k-point, without spin. A cell counts as relaxed if no force is over 0.15 eV/Å. A learned potential proposes how the ions follow a strain or a field, and directions in which it slides are pinned. That can leave one cell's modulus a fifth too high. The moduli are Voigt's averages, an upper bound. Neighbours are counted within 1.32 times the cation's usual distance to its three nearest anions, and their means are over the cations. The mean bond length averages each kind of bond's median. The formation energy is from the elements' crystals and molecules, whose runs had their own cutoff and k-meshes, with no correction. The electrons' responses are plain r²SCAN's. The spectrum is of independent electrons on a finer mesh, with the empty bands raised by HSE06's shift. Tauc's line is fitted where α is 30,000 to 200,000 per cm, and no gap is given where it ends well below the cells' lowest transitions. The index is at 633 nm, from ε∞ in a finite field, with that spectrum's dispersion.", "check_against_measurements": {"summary": "Against measurements on dense films and bulk glasses of oxides and oxynitrides, this method's mean error, and its root-mean-square error in a change, were: density 1% low and 5% (45 cases); Young's modulus 18% low and 21% (29 cases); index 1% high and 3% (34 cases); dielectric constant κ 3% low and 37% (76 cases); Tauc gap 13% low and 23% (31 cases, and 1 with no value). Over amorphous materials of all sorts, they were 1% high and 2% for 50 bond lengths, and 1% high and 13% for 53 coordination numbers. No formation energy or thermal conductivity was compared.", "properties": {"density": {"bar": "met", "least_change_taken_as_resolved": "12%"}, "Young's modulus": {"bar": "missed, with an error in a change of 21% (23% among films), against a bar of 11% and 64% for predicting no change", "least_change_taken_as_resolved": "26%"}, "refractive index": {"bar": "missed, with an error in a change of 4.1% among films, against a bar of 3.5% and 19% for predicting no change", "least_change_taken_as_resolved": "7%"}, "dielectric constant κ": {"bar": "missed, with an error in a change of 37% (45% among films), against a bar of 15% and 90% for predicting no change", "least_change_taken_as_resolved": "57%"}, "Tauc gap": {"bar": "missed, with an error in a change of 23%, against a bar of 9% and 39% for predicting no change", "least_change_taken_as_resolved": "26%"}, "mean bond length": {"bar": "missed, with an error in a change of 2.7% among films, against a bar of 2% and 22% for predicting no change", "least_change_taken_as_resolved": "4%"}, "mean coordination number": {"bar": "missed, with an error in a change of 13% (15% among films), against a bar of 10% and 69% for predicting no change", "least_change_taken_as_resolved": "17%"}}}, "known_limit": "In the comparison with measurements, five of nine films with much La or Zr had a calculated κ of 1.6 to 1.8 times the measured one, though two of LaLuO₃ had a third too little. So a rise in κ that comes from adding either may not be real.", "density_g_per_cm3": {"mean": 6.187, "standard_error": 0.033, "cells": 6}, "youngs_modulus_gpa": {"mean": 122.032, "standard_error": 4.351, "cells": 6}, "refractive_index": {"mean": 2.115, "standard_error": 0.006, "cells": 4}, "static_dielectric_constant": {"mean": 21.34, "standard_error": 1.136, "cells": 4}, "tauc_gap_ev": {"mean": 4.479, "standard_error": 0.095, "cells": 4}, "mean_coordination": {"mean": 6.382, "standard_error": 0.064, "cells": 6}, "mean_bond_length_angstrom": {"mean": 2.16, "standard_error": 0.004, "cells": 6}, "formation_energy_ev_per_atom": {"mean": -3.709, "standard_error": 0.006, "cells": 6}, "reuss_lower_bound_on_youngs_modulus_gpa": 101.443, "neighbours": {"Hf": {"O": {"number": 6.235, "median_distance_angstrom": 2.093}}, "O": {"Hf": {"number": 0.805, "median_distance_angstrom": 2.093}, "Ti": {"number": 0.261, "median_distance_angstrom": 1.923}, "Y": {"number": 1.008, "median_distance_angstrom": 2.321}, "Zr": {"number": 1.352, "median_distance_angstrom": 2.126}}, "Ti": {"O": {"number": 5.421, "median_distance_angstrom": 1.923}}, "Y": {"O": {"number": 6.862, "median_distance_angstrom": 2.321}}, "Zr": {"O": {"number": 6.357, "median_distance_angstrom": 2.126}}}, "spectrum": {"note": "Near and below the gap it includes the defect states that so fast a quench leaves.", "photon_energy_ev": [3.5, 4.0, 4.5, 5.0, 5.5, 6.0, 6.5, 7.0, 7.5], "epsilon_2": [0.0, 0.0, 0.002, 0.179, 0.75, 1.336, 2.257, 3.536, 4.692]}, "notes_on_the_results": {"remarks": ["4 of the 6 melts showed Bragg peaks at first, and ended amorphous only when cooled again, faster.", "HSE06's highest filled and lowest empty levels at Γ, which may be a defect's, lie 4.68, 4.36, 4.68, 4.72 eV apart in the cells. It puts the six levels on each side of the gap 1.22 eV further apart, on average, than r²SCAN does.", "Tauc's line is fitted to the cells' mean r²SCAN spectrum of independent electrons, raised by that much, where α is 30,000 to 200,000 cm⁻¹. α first reaches 10,000 cm⁻¹ at 4.90 eV and 100,000 cm⁻¹ at 5.65 eV.", "The cells' own indices are 2.130, 2.112, 2.116, 2.100, and those cells' mean density is 6.172 g/cm³."]}, "run_times": ["melt and quench on the learned potential PET-MAD-S 1.6 (with VASP's single points, to correct its pressure), 6 runs (98 to 103 atoms): 7,213 to 12,728 s each on 4 vCPUs (AMD EPYC).", "r²SCAN+rVV10 relaxation in VASP, 6 runs (98 to 103 atoms): 313 to 625 s each on 16 vCPUs (AMD EPYC, Intel Xeon).", "r²SCAN response to a field in VASP, 4 runs (98 to 103 atoms): 1,391 to 2,519 s each on 16 vCPUs (AMD EPYC, Intel Xeon).", "r²SCAN+rVV10 force constants in VASP, 4 runs (98 to 103 atoms): 717 to 811 s each on 16 vCPUs (AMD EPYC).", "r²SCAN+rVV10 elastic constants in VASP, 6 runs (98 to 103 atoms): 1,125 to 1,564 s each on 16 vCPUs (AMD EPYC, Intel Xeon).", "HSE06 levels in VASP, 4 runs (98 to 103 atoms): 343 to 420 s each on 16 vCPUs (AMD EPYC).", "r²SCAN optical spectrum in VASP, 4 runs (98 to 103 atoms): 848 to 1,041 s each on 16 vCPUs (AMD EPYC, Intel Xeon)."]}